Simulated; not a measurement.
{"material": "amorphous Al₂O₃", "defect": "interstitial Ti", "method": "These results are calculated by density functional theory, in the hybrid HSE06 unless a key names another functional. The film is modelled by 6 periodic cells, with no surface, which were chosen from 8 for a low energy and a wide gap. First the learned potential PET-MAD-S 1.6 quenched them from the melt at about 60 K/ps, with springs to keep hot anions from pairing. r²SCAN then aged each by keeping whichever of over 100 local disturbances lowered it, and r²SCAN+rVV10 relaxed it to zero stress. Plain r²SCAN then relaxed its atoms once more. Each site is a random hollow of a cell. The film only relaxes about the defect, and isn't melted or annealed with it, so an impurity that was there during growth may be bonded otherwise. The search can move the defect by a bond or more, and to another place at each charge. Our plane-wave PAW DFT code relaxed each charge at fixed volume and spin, first in r²SCAN (500 eV) from distorted starts and from the neighbouring charges' structures, and then in HSE06 (450 eV) from the best of those, at the k-point (¼, ¼, ¼), with Γ too for the band edges. Spin–orbit coupling and zero-point motion are left out. Charged cells have Kumagai and Oba's correction, and vertical levels that of Gake et al., both in our own code, with the film's dielectric constants from perturbation theory in r²SCAN, at Γ in one to three of its cells.", "known_error": "In our tests, mostly on vacancies, H and main-group guests in oxides and nitrides, a site's thermodynamic level in HSE06 moved by 0.05 eV in VASP at the same structures (root mean square), by 0.2 in a cell four times as large, and by 0.2 with 60% more starts, which moved a mean of six sites by 0.1. Most hardly moved, and a few by 1 eV or more. Those starts moved HSE06's vertical levels by 0.4 eV, and formation energies in both HSE06 and r²SCAN by 0.2, apart from two sites in Si₃N₄. Where we compared them, HSE06's gaps of such cells lay from about 1.5 eV under measured ones (SiO₂ and AlN) to about 1 over (Nb₂O₅), so whether a level near an edge is in a real film's gap isn't settled.", "check_against_measurements": "In HSE06, eleven vertical levels in amorphous oxides were 0.9 eV from measured absorption, photoemission and detrapping energies (root mean square), which misses our bar of 0.6, though an absorption also has the attraction that these leave out. The error in a change was 1.2 eV, against 2.1 for predicting none. HSE06's thermodynamic levels in two silicate glasses failed against redox potentials in melts: under 80% of pairs were in order, and changes were worse than predicting none. A melt compensates each charge and these cells don't, and the errors follow the defect's charge, by about 1 eV for each unit.", "definitions": "A level is the Fermi level at which two relaxed charges are equal in energy, whatever barrier lies between them. A vertical level keeps the atoms of its first charge, and has no attraction between electron and hole. Each method's edges are its own highest filled and lowest empty levels of the same cell with nothing added. They can be tail states, and they and the film's own traps can lie on the miscoordinated atoms that a fast quench leaves. U is the level at which a charge gains an electron less that at which it loses one. It is given only at sites where every carrier is on or beside the defect, and the spin on the Ti changes in both steps with no bond between anions made or broken, so its mean needn't be the difference of the mean levels. A carrier counts as spread if under about half of it lies in a sphere of 15 atoms' volume. So small a cell can't hold a shallow, hydrogen-like state. A state with no unpaired electron is spin-restricted. Each method has its own state of each charge, which is the lowest that it found, except that one with a spread carrier has to be 0.7 eV lower to count, and one with a carrier trapped elsewhere 0.5 eV. Charges that weren't tried can be lower, as the film itself can trap further carriers. A bond is any contact within 0.45 Å of the covalent radii's sum that no third atom bridges at over 80°. Formation energies have the Fermi level at the method's own valence edge, and exchange atoms with ω-Ti. They leave out what the glass itself gained, where undoing the defect shows a gain. If the Ti held all the change, its formal valence would be the charge. An atom's spin or share is that in its Voronoi cell.", "charges_tried": ["+3", "+2", "+1", "0"], "charges_left_out_as_too_large_for_the_cell": ["+4"], "site": "4 of 6", "place_angstrom": [5.21, 1.09, 6.86], "the_host_cells_atoms_by_number_of_bonds_in_r2scan": {"Al": {"4": 21, "5": 19, "6": 4}, "O": {"2": 3, "3": 55, "4": 8}}, "structure_before_relaxing_made_from_the_r2scan_host": {"lattice_angstrom": [[10.424, -0.027, -0.093], [-0.027, 10.313, 0.183], [-0.093, 0.183, 10.787]], "positions_angstrom": {"Al1": [9.85, 7.89, 7.23], "Al2": [8.38, 10.27, 3.46], "Al3": [8.18, 6.14, 5.24], "Al4": [0.93, 5.05, 7.98], "Al5": [5.69, 5.9, 3.45], "Al6": [1.79, 2.8, 6.66], "Al7": [2.08, 7.62, 9.2], "Al8": [0.08, 8.21, 1.06], "Al9": [9.79, 3.28, 1.02], "Al10": [8.71, 2.98, 4.95], "Al11": [10.12, 2.55, 9.22], "Al12": [8.47, 6.77, 2.45], "Al13": [10.08, 0.54, 0.66], "Al14": [3.24, 4.98, 10.33], "Al15": [7.33, 9.26, 1.21], "Al16": [2.07, 2.69, 1.3], "Al17": [3.7, 8.1, 3.71], "Al18": [0.57, 10.31, 8.27], "Al19": [4.55, 8.71, 7.82], "Al20": [1.11, 3.77, 4.0], "Al21": [7.0, 4.53, 1.14], "Al22": [7.27, 2.22, 7.83], "Al23": [0.56, 6.94, 4.16], "Al24": [3.09, 0.66, 7.78], "Al25": [1.94, 8.87, 6.0], "Al26": [5.42, 0.74, 9.89], "Al27": [2.8, 9.81, 0.2], "Al28": [8.32, 0.25, 6.35], "Al29": [4.83, 7.76, 10.85], "Al30": [5.78, 5.76, 9.36], "Al31": [1.36, 9.85, 2.83], "Al32": [8.49, 5.01, 8.98], "Al33": [4.83, 2.98, 2.82], "Al34": [5.96, 4.3, 5.68], "Al35": [7.58, 2.14, 2.01], "Al36": [8.29, 9.9, 9.42], "Al37": [4.92, 10.07, 2.38], "Al38": [0.58, 5.84, 0.12], "Al39": [6.44, 8.54, 5.09], "Al40": [7.16, 7.53, 7.83], "Al41": [3.32, 6.19, 6.44], "Al42": [2.79, 5.4, 2.52], "Al43": [4.75, 3.17, 8.2], "Al44": [2.83, 1.24, 3.98], "O45": [5.56, 4.17, 3.92], "O46": [1.97, 10.01, 4.57], "O47": [4.52, 1.31, 3.33], "O48": [7.72, 4.46, 5.35], "O49": [6.88, 5.97, 2.14], "O50": [10.33, 3.52, 5.09], "O51": [4.58, 10.24, 8.76], "O52": [5.96, 8.41, 6.79], "O53": [3.22, 9.2, 2.4], "O54": [8.24, 1.85, 3.64], "O55": [3.39, 2.39, 7.51], "O56": [9.81, 0.73, 9.14], "O57": [4.82, 5.53, 5.99], "O58": [9.09, 9.28, 0.43], "O59": [5.7, 8.5, 1.32], "O60": [8.51, 8.28, 8.72], "O61": [3.24, 8.37, 10.4], "O62": [0.69, 3.5, 2.28], "O63": [7.19, 5.14, 10.3], "O64": [3.4, 7.29, 7.88], "O65": [0.7, 7.7, 10.39], "O66": [2.95, 3.34, 10.73], "O67": [8.33, 1.98, 6.3], "O68": [3.35, 9.64, 6.79], "O69": [8.52, 3.22, 8.68], "O70": [0.81, 8.07, 2.81], "O71": [9.85, 5.92, 7.98], "O72": [3.28, 3.71, 2.51], "O73": [7.43, 0.41, 7.87], "O74": [9.67, 6.57, 1.18], "O75": [8.33, 7.39, 6.39], "O76": [7.07, 5.76, 8.03], "O77": [0.75, 3.31, 8.11], "O78": [4.43, 4.73, 8.86], "O79": [4.77, 5.8, 0.14], "O80": [2.07, 4.93, 6.65], "O81": [6.86, 10.19, 10.44], "O82": [9.73, 9.74, 6.96], "O83": [2.08, 0.24, 9.22], "O84": [9.32, 6.28, 3.92], "O85": [8.41, 3.87, 1.92], "O86": [2.13, 5.55, 0.95], "O87": [8.74, 1.76, 0.73], "O88": [8.11, 8.49, 2.66], "O89": [1.13, 9.77, 0.95], "O90": [5.97, 3.09, 6.9], "O91": [7.7, 9.79, 5.05], "O92": [1.84, 5.76, 9.33], "O93": [1.09, 8.53, 7.98], "O94": [2.3, 2.68, 4.87], "O95": [6.9, 0.36, 2.12], "O96": [0.58, 2.12, 0.19], "O97": [2.08, 1.26, 2.37], "O98": [9.89, 4.59, 10.34], "O99": [0.5, 7.74, 5.73], "O100": [5.18, 9.02, 3.98], "O101": [2.96, 7.53, 5.2], "O102": [1.43, 1.04, 6.93], "O103": [5.89, 2.27, 9.2], "O104": [5.72, 7.63, 9.23], "O105": [1.58, 5.5, 3.81], "O106": [10.02, 0.15, 2.51], "O107": [4.37, 0.39, 0.47], "O108": [6.69, 6.85, 4.54], "O109": [6.06, 3.04, 1.57], "O110": [4.11, 6.49, 2.99], "Ti111": [5.21, 1.09, 6.86]}}, "gap_in_hse06_ev": 5.44, "gap_in_r2scan_ev": 4.34, "levels": [{"charges": "+3/+2", "above_valence_edge_in_hse06_ev": 2.38, "below_conduction_edge_in_hse06_ev": 3.06, "above_valence_edge_in_r2scan_ev": 1.64}, {"charges": "+2/+1", "above_valence_edge_in_hse06_ev": 3.57, "below_conduction_edge_in_hse06_ev": 1.86, "above_valence_edge_in_r2scan_ev": 2.58}, {"charges": "+1/0", "above_valence_edge_in_hse06_ev": 4.02, "below_conduction_edge_in_hse06_ev": 1.42, "above_valence_edge_in_r2scan_ev": 3.22}], "vertical_levels": [{"from_charge": "+3", "to_charge": "+2", "above_valence_edge_in_hse06_ev": 4.51, "below_conduction_edge_in_hse06_ev": 0.93}, {"from_charge": "+2", "to_charge": "+3", "above_valence_edge_in_hse06_ev": 0.3, "below_conduction_edge_in_hse06_ev": 5.14}, {"from_charge": "+2", "to_charge": "+1", "above_valence_edge_in_hse06_ev": 5.05, "below_conduction_edge_in_hse06_ev": 0.39}, {"from_charge": "+1", "to_charge": "+2", "above_valence_edge_in_hse06_ev": 1.71, "below_conduction_edge_in_hse06_ev": 3.73}, {"from_charge": "+1", "to_charge": "0", "above_valence_edge_in_hse06_ev": 5.37, "below_conduction_edge_in_hse06_ev": 0.06}, {"from_charge": "0", "to_charge": "+1", "above_valence_edge_in_hse06_ev": 2.3, "below_conduction_edge_in_hse06_ev": 3.13}], "u_by_charge_in_hse06_ev": {"+2": 1.2, "+1": 0.45}, "states_in_hse06": [{"charge": "+3", "unpaired_electrons": 1, "carriers": "on or beside the defect", "lowest_of_the_charges_tried_at_fermi_levels": "below 2.38 eV", "formation_energy_in_r2scan_ev": -4.69, "correction_included_in_hse06_ev": 2.63, "bonds_of_the_added_Ti": "O at 1.79, O at 2.04, O at 2.16, O at 2.19, O at 2.21, O at 2.33 Å", "atoms_with_most_spin": [{"atom": "Ti111", "spin": 0.91}], "unpaired_electrons_tried_in_either_method": [1], "starts": {"HSE06": 1, "r²SCAN": 10}, "largest_force_ev_per_angstrom": 0.011, "relaxed_positions_of_atoms_that_moved_over_0.15_angstrom": {"Al3": [7.96, 6.08, 5.2], "Al5": [5.57, 6.15, 3.15], "Al14": [3.28, 4.98, 10.5], "Al16": [1.9, 2.76, 1.47], "Al17": [3.57, 8.4, 3.83], "Al22": [7.49, 2.15, 7.86], "Al23": [0.4, 6.97, 4.14], "Al25": [2.01, 8.67, 6.11], "Al26": [5.47, 0.91, 9.65], "Al33": [4.46, 3.14, 2.2], "Al34": [5.73, 4.01, 5.12], "Al37": [4.85, 10.12, 2.05], "Al41": [3.4, 6.03, 6.5], "Al42": [2.67, 5.58, 2.64], "Al43": [4.63, 3.5, 7.81], "O45": [5.32, 4.42, 3.45], "O46": [2.27, 9.79, 4.48], "O47": [4.48, 1.44, 3.08], "O48": [7.49, 4.38, 5.22], "O49": [6.89, 6.15, 2.01], "O53": [3.26, 9.3, 2.25], "O54": [7.96, 1.84, 3.68], "O57": [4.74, 4.74, 6.39], "O62": [0.52, 3.52, 2.33], "O66": [3.32, 3.4, 11.38], "O72": [2.93, 3.81, 2.88], "O78": [4.41, 4.67, 9.06], "O81": [6.9, 10.44, 10.43], "O84": [9.14, 6.35, 3.92], "O90": [5.65, 2.29, 5.45], "O94": [2.2, 2.57, 4.93], "O100": [5.16, 9.31, 4.12], "O101": [3.16, 7.41, 5.32], "O103": [5.88, 2.41, 8.57], "O105": [1.43, 5.59, 3.87], "O107": [4.38, 0.5, 0.25], "O108": [6.42, 6.81, 4.55], "O109": [6.03, 3.05, 1.37], "O110": [3.96, 6.78, 2.95], "Ti111": [6.07, 1.0, 4.28]}}, {"charge": "+2", "unpaired_electrons": 2, "carriers": "on or beside the defect", "lowest_of_the_charges_tried_at_fermi_levels": "above 2.38 eV and below 3.57 eV", "formation_energy_in_r2scan_ev": -3.05, "correction_included_in_hse06_ev": 1.34, "bonds_of_the_added_Ti": "O at 2.11, O at 2.13, O at 2.16, O at 2.44, O at 2.61 Å", "atoms_with_most_spin": [{"atom": "Ti111", "spin": 1.77}], "unpaired_electrons_tried_in_either_method": [0, 2], "starts": {"HSE06": 2, "r²SCAN": 16}, "largest_force_ev_per_angstrom": 0.009, "relaxed_positions_of_atoms_that_moved_over_0.15_angstrom": {"Al37": [4.99, 9.85, 2.23], "Al39": [6.74, 8.32, 5.15], "Al44": [2.69, 1.31, 4.06], "O47": [4.49, 1.41, 3.81], "O50": [10.19, 3.7, 5.01], "O53": [3.33, 9.18, 2.55], "O68": [3.48, 9.71, 6.71], "O75": [8.23, 7.47, 6.28], "O94": [2.15, 2.75, 4.9], "O100": [5.31, 8.96, 4.14], "O108": [6.74, 6.7, 4.52], "Ti111": [5.18, 0.17, 5.4]}}, {"charge": "+1", "unpaired_electrons": 1, "carriers": "on or beside the defect", "lowest_of_the_charges_tried_at_fermi_levels": "above 3.57 eV and below 4.02 eV", "formation_energy_in_r2scan_ev": -0.48, "correction_included_in_hse06_ev": 0.47, "bonds_of_the_added_Ti": "O at 1.99, O at 2.07, O at 2.09, Al at 2.56 Å", "atoms_with_most_spin": [{"atom": "Ti111", "spin": 1.02}], "other_minima": [{"uncorrected_energy_over_this_in_hse06_ev": 0.05, "unpaired_electrons": 3}], "unpaired_electrons_tried_in_either_method": [1, 3], "starts": {"HSE06": 2, "r²SCAN": 19}, "largest_force_ev_per_angstrom": 0.011, "relaxed_positions_of_atoms_that_moved_over_0.15_angstrom": {"Al6": [1.84, 2.89, 6.78], "Al20": [0.91, 3.91, 4.02], "Al39": [6.66, 8.37, 5.17], "Al44": [2.4, 1.23, 4.37], "O46": [1.56, 9.94, 4.69], "O47": [4.91, 1.22, 3.28], "O50": [10.01, 3.91, 4.96], "O53": [3.27, 9.21, 2.59], "O68": [3.49, 9.71, 6.65], "O94": [1.92, 2.82, 4.98], "O97": [2.11, 1.26, 2.58], "O100": [5.23, 8.98, 4.21], "Ti111": [4.71, 0.37, 5.06]}}, {"charge": "0", "unpaired_electrons": 2, "carriers": "on or beside the defect", "lowest_of_the_charges_tried_at_fermi_levels": "above 4.02 eV", "formation_energy_in_r2scan_ev": 2.74, "bonds_of_the_added_Ti": "O at 2.17, O at 2.26, O at 2.26, O at 2.44, O at 2.53, Al at 2.61 Å", "atoms_with_most_spin": [{"atom": "Ti111", "spin": 1.74}], "other_minima": [{"uncorrected_energy_over_this_in_hse06_ev": 0.1, "unpaired_electrons": 2}, {"uncorrected_energy_over_this_in_hse06_ev": 0.24, "unpaired_electrons": 2}, {"uncorrected_energy_over_this_in_hse06_ev": 0.87, "unpaired_electrons": 4, "carriers": "some trapped elsewhere in the film"}], "unpaired_electrons_tried_in_either_method": [0, 2, 4], "starts": {"HSE06": 4, "r²SCAN": 19}, "largest_force_ev_per_angstrom": 0.04, "relaxed_positions_of_atoms_that_moved_over_0.15_angstrom": {"Al3": [8.04, 6.17, 5.15], "Al5": [5.62, 6.47, 3.1], "Al17": [3.45, 8.33, 3.74], "Al25": [2.03, 8.68, 6.12], "Al26": [5.43, 0.89, 9.8], "Al33": [4.86, 3.15, 3.07], "Al34": [5.79, 4.11, 5.22], "Al39": [6.29, 8.59, 5.12], "Al41": [3.37, 6.04, 6.49], "Al43": [4.8, 3.42, 7.79], "O45": [5.3, 4.84, 3.61], "O46": [2.2, 9.78, 4.5], "O48": [7.59, 4.49, 5.19], "O49": [6.95, 6.18, 1.98], "O50": [10.25, 3.61, 4.97], "O53": [3.19, 9.32, 2.22], "O54": [8.08, 1.82, 3.66], "O57": [4.71, 4.93, 6.36], "O67": [8.31, 1.93, 6.16], "O72": [3.19, 3.69, 2.63], "O90": [6.04, 2.83, 6.59], "O91": [7.56, 9.87, 5.05], "O101": [3.1, 7.41, 5.28], "O103": [5.87, 2.38, 8.98], "O108": [6.58, 6.99, 4.49], "O110": [3.91, 6.83, 2.81], "Ti111": [6.18, 1.55, 4.85]}}]}